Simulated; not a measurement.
{"formula": "SrCrN2", "space_group": "P2_1/c", "property": "Bader charges", "method": {"name": "r²SCAN, with Bader's analysis of the density", "program": "our DFT code", "known_error": "In our tests on over 100 crystals, our DFT code's and VASP's mean charges of an element differed by 0.01 e in the median, and by about 0.3 e at most, in perchlorates, where our DFT code's match a calculation with all the electrons."}, "notes": ["Sites are numbered by element in the order of the structure's list, and are given only where an element's atoms differ by 0.05 e or more.", "A Bader charge is not an oxidation state: in a salt it's usually smaller, and in an alloy it also counts how the atoms share the space.", "Our own script averages the atoms' charges, and gives any maximum of the density on a bond between two like atoms of a non-metal or metalloid to those atoms.", "The remaining notes are on the crystal's structure and ground state.", "r²SCAN can choose the wrong magnetic order, or give one to a crystal that really has none."], "caution": "The crystal's structure or ground state is in some doubt; see the notes after the results.", "values": {"mean_charges_e": {"Sr": 1.51, "Cr": 1.54, "N": -1.53}, "charges_of_unlike_sites_e": {"N1": -1.49, "N2": -1.56}, "mean_basin_volumes_Å3": {"Sr": 17.8, "Cr": 8.8, "N": 16.4}}, "structure": {"cell": {"a": 6.003, "b": 7.542, "c": 5.708, "beta": 113.14}, "sites": [["Sr", "4e", 0.1633, 0.0817, 0.3193], ["Cr", "4e", 0.3937, 0.6388, 0.4145], ["N", "4e", 0.2938, 0.7043, 0.088], ["N", "4e", 0.2727, 0.0862, 0.9246]], "relaxed_in": "r²SCAN", "starting_structure": "a calculated one from the Materials Project"}, "ground_state": {"method": "r²SCAN", "program": "our DFT code", "energy_above_hull_meV_per_atom": 82, "magnetic_order": "antiferromagnetic"}, "notes_on_the_results": {"notes": ["The remaining notes are on the crystal's structure and ground state.", "Calculated moments can open a gap as narrow as this crystal's in one that is really a metal, as r²SCAN's do in TaSe₂, though a real gap may also be wider."]}, "run_times": {"this_property": ["Our DFT code, r²SCAN single point with Bader charges (16 atoms, 180 k-points, spin-polarised): 75 s on 16 vCPUs (AMD EPYC)."]}}